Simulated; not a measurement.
{"formula": "Cs4NaHf3H2F19", "space_group": "P2_1/m", "property": "refractive index and optical absorption", "method": {"name": "r²SCAN by independent particles, moved to HSE06's gap, without excitons, local fields, phonons or spin–orbit coupling", "program": "dft", "known_error": "In our tests on 54 crystals with direct gaps over 1.2 eV, it missed the refractive index measured below the gap by 3% on average, while Abbe numbers were about a quarter too high, and absorption near the edge was often only half the measured."}, "notes": ["The onsets rest on HSE06's gap, which is too narrow in such halides, and leave out excitons, which lower a real edge and so take back part of that error. In our tests on five, that gap lay from 1.5 eV under the measured edge of absorption to 0.3 above it.", "The remaining notes are on the crystal's structure and ground state.", "The gap of a halide in r²SCAN is typically 25 to 35% too narrow, by our tests."], "structure": {"cell": {"a": 11.512, "b": 6.859, "c": 13.229, "beta": 110.25}, "sites": [["Cs", "2e", 0.0243, 0.25, 0.4278], ["Cs", "2e", 0.4685, 0.25, 0.0848], ["Cs", "2e", 0.6377, 0.25, 0.4234], ["Cs", "2e", 0.8549, 0.25, 0.0755], ["Na", "2e", 0.2356, 0.25, 0.2489], ["Hf", "2e", 0.2702, 0.25, 0.7522], ["Hf", "2e", 0.5826, 0.25, 0.7443], ["Hf", "2e", 0.905, 0.25, 0.7541], ["H", "2e", 0.1196, 0.25, 1.0008], ["H", "2e", 0.3672, 0.25, 0.4976], ["F", "2e", 0.0062, 0.25, 0.9192], ["F", "2e", 0.0947, 0.25, 0.7721], ["F", "2e", 0.196, 0.25, 0.0645], ["F", "2e", 0.2879, 0.25, 0.4373], ["F", "2e", 0.4807, 0.25, 0.5805], ["F", "2e", 0.5871, 0.25, 0.8968], ["F", "2e", 0.7167, 0.25, 0.6559], ["F", "2e", 0.7792, 0.25, 0.8413], ["F", "2e", 0.9041, 0.25, 0.6025], ["F", "4f", 0.0848, 0.0401, 0.2401], ["F", "4f", 0.1808, 0.0516, 0.6391], ["F", "4f", 0.3038, 0.0531, 0.8722], ["F", "4f", 0.3769, 0.0327, 0.2602], ["F", "4f", 0.4161, 0.08, 0.7347]], "relaxed_in": "r²SCAN", "starting_structure": "a calculated one from the Materials Project"}, "values": {"refractive_index_at_long_wavelengths": 1.48, "electronic_permittivity": 2.18, "refractive_index_at_589_nm": 1.49, "refractive_index_at_589_nm_by_polarisation": {"at 18° from a": 1.48, "along b": 1.49, "at 38° from c": 1.49}, "birefringence_at_long_wavelengths": 0.016, "birefringence_at_589_nm": 0.017, "abbe_number": 91, "onset_of_direct_absorption_at_1_per_μm_eV": 9.37, "onset_above_band_gap_eV": 0.2, "onset_of_direct_absorption_at_10_per_μm_eV": 9.61, "direct_absorption_at_589_nm_per_μm": 0, "efficiency_of_an_ideal_solar_cell_0.5_μm_thick_by_direct_absorption_percent": 0.0}, "ground_state": {"method": "r²SCAN", "program": "dft", "energy_above_hull_meV_per_atom": 0, "magnetic_order": "none"}, "notes_on_the_results": {"notes": ["Every transition is moved up by 1.32 eV, which makes the least direct gap 9.17 eV, as in HSE06. That is also its band gap.", "The transition across r²SCAN's least direct gap, at Γ, is weak: its Kane energy 2|p|²/m is 0.06 eV, as a mean over polarisations. That is summed over the 2 transitions within about 0.03 eV of the lowest. The first transition at that point whose mean Kane energy is 1 eV or more lies 0.42 eV higher.", "Some polarisation reaches 1 per μm at 9.33 eV, and at 9.49 eV all of them do, a spread of 0.17 eV. The first polarisation lies at 7° from a and the last at 4° from c, 73° apart.", "Up to 16 eV, the mean ε₂, smoothed by 0.1 eV, has peaks of 2.0 at 10.6 eV and 2.2 at 12.4 eV."]}, "run_times": {"this_property": ["HSE06 single point with band energies (58 atoms, 9 k-points, bands at 9 k-points): 53 s on 32 vCPUs (AMD EPYC).", "r²SCAN single point with independent-particle optics (58 atoms, 24 k-points, 12-point k-mesh for the optics, 529 bands, k·p interpolation between the k-points): 2.6 min on 16 vCPUs (AMD EPYC).", "r²SCAN single point with independent-particle optics (58 atoms, 24 k-points, 1 k-point for the optics, 186 empty bands): 55 s on 16 vCPUs (AMD EPYC).", "Together these used 85 vCPU-minutes."]}}